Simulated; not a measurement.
{"formula": "Ca3MnBr2Cl6", "space_group": "C2/m", "property": "electric field gradients and quadrupole couplings", "method": {"name": "r²SCAN+U+rVV10 (U = 1.7 eV on Mn)", "program": "dft", "known_error": "In our tests on 74 crystals, none a known magnet or with a U, 83 quadrupole couplings lay typically 10% from the measured ones, but small ones can be far off, and in four salts with nearly degenerate d orbitals Fe's Mössbauer splittings were mostly 1.6 to 3 times too large."}, "notes": ["The gradients are for atoms at rest. Vzz is the tensor's principal value of largest size. A coupling is the size of eQVzz/h, for the isotope's tabulated quadrupole moment Q (Stone, IAEA, INDC(NDS)-0833, 2021). A site's number counts its element's sites in the structure's order.", "The gradients are those of the magnetic state, whose order, uneven filling of the orbitals or slight distortion can give a site a gradient or an asymmetry that the structure's symmetry forbids. Where it makes a site's atoms differ, the largest is given. An NQR line leaves out the hyperfine field of that order, which would split it.", "The remaining notes are on the crystal's structure and ground state.", "In our tests on five chlorides and bromides, the gap in r²SCAN with a U was up to 1.5 eV too narrow.", "r²SCAN+U+rVV10 can choose the wrong magnetic order, or give one to a crystal that really has none."], "caution": "Some of these results are doubtful; see the notes after them.", "values": {"sites": {"Ca1": {"Vzz_1e21_V_per_m2": 0.66, "asymmetry": 0.31, "isotope": "43Ca", "quadrupole_coupling_size_MHz": 0.65, "highest_NQR_line_MHz": 0.138}, "Ca2": {"Vzz_1e21_V_per_m2": -1.11, "asymmetry": 0.79, "isotope": "43Ca", "quadrupole_coupling_size_MHz": 1.09, "highest_NQR_line_MHz": 0.218}, "Mn": {"Vzz_1e21_V_per_m2": -1.88, "asymmetry": 0.61, "isotope": "55Mn", "quadrupole_coupling_size_MHz": 15.0, "highest_NQR_line_MHz": 4.22}, "Br": {"Vzz_1e21_V_per_m2": 9.1, "asymmetry": 0.96, "isotope": "79Br", "quadrupole_coupling_size_MHz": 67.9, "highest_NQR_line_MHz": 38.8}, "Cl1": {"Vzz_1e21_V_per_m2": 4.14, "asymmetry": 0.18, "Vzz_axis": "at 18° to its shortest bond (to Mn)", "isotope": "35Cl", "quadrupole_coupling_size_MHz": 8.19, "highest_NQR_line_MHz": 4.12}, "Cl2": {"Vzz_1e21_V_per_m2": -6.39, "asymmetry": 0.89, "Vzz_axis": "at 83° to its shortest bond (to Mn)", "isotope": "35Cl", "quadrupole_coupling_size_MHz": 12.6, "highest_NQR_line_MHz": 7.09}}}, "structure": {"cell": {"a": 13.657, "b": 7.864, "c": 6.107, "beta": 92.87}, "sites": [["Ca", "2a", 0, 0, 0], ["Ca", "4f", 0.25, 0.25, 0.5], ["Mn", "2d", 0, 0.5, 0.5], ["Br", "4i", 0.1809, 0, 0.7897], ["Cl", "4i", 0.3399, 0, 0.2766], ["Cl", "8j", 0.0738, 0.2603, 0.2653]], "relaxed_in": "r²SCAN+U+rVV10 (U = 1.7 eV on Mn)", "starting_structure": "a calculated one from the Alexandria database"}, "ground_state": {"method": "r²SCAN+U+rVV10", "program": "dft", "energy_above_hull_meV_per_atom": 48, "magnetic_order": "ferromagnetic", "kind_of_order_is_decided_in_this_method": false}, "notes_on_the_results": {"notes": ["By Löwdin's projections, Cl1's p orbital along the axis of Vzz holds 1.83 electrons, and the two across it 1.86 each on average; Cl2's p orbital along the axis of Vzz holds 1.92 electrons, and the two across it 1.84 each on average. These counts move charge from anions to cations, so they compare only between sites with like neighbours, and to about 0.03 electron. In our tests an imbalance of under 0.2 electron followed the gradient poorly.", "Where the asymmetry is near 1, Vzz's sign and axis say little.", "The remaining notes are on the crystal's structure and ground state.", "The magnetic order is undecided, since the lowest states are too close to rank with confidence."]}, "run_times": {"this_property": ["r²SCAN+U+rVV10 single point with electric field gradients (12 atoms, 144 k-points, spin-polarised): 18 s on 16 vCPUs (AMD EPYC).", "r²SCAN+U+rVV10 single point (12 atoms, 144 k-points, spin-polarised): 21 s on 16 vCPUs (AMD EPYC).", "Together these used 10 vCPU-minutes."]}}